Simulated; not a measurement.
{"film": "RhSi", "face": "MnP-type RhSi(011)", "precursor": "Rh(acac)3", "co_reactants": ["SiH2I2"], "abbreviations": {"Hacac": "acetylacetone (enol), C5H8O2", "acac": "acetylacetonate, C5H7O2"}, "about": "A calculated cycle of thermal atomic layer deposition (ALD), in growth on one face of the film itself, so it says nothing of nucleation on another material. Its values are calculated, and use a measurement only where they say so. The precursor and the process may never have been tried, and volatility wasn't calculated. * marks an adsorbed species, (g) a gas and (s) a solid. Formulas show which atoms are joined, and no multiple bonds.", "caveat": "In rev-vdW-DF2's tests of this slab with Cl, CO and an adatom, a finer k-mesh than the energies' moved an energy of adsorption by up to 0.02 eV (1.2%), and more held layers by 0.05 eV (3.8%), where the percentages are of those energies' mean size. The film is taken to be this form of the crystal, though it may grow in another, or be amorphous.", "series": ["Thermal ALD on MnP-type RhSi(011) with SiH2I2, in which the metal's precursor changes", "Thermal ALD on MnP-type RhSi(011) from Rh(acac)3, in which the co-reactant changes", "Thermal ALD from Rh(acac)3 and SiH2I2, in which the film or its face changes"], "conditions": "Rh(acac)3 at 10 Pa for 2 s, then SiH2I2 at 100 Pa for 10 s, each followed by 5 s in vacuum.", "method": {"slab": "The slab was cut from the crystal at rev-vdW-DF2's lattice (a = 5.570, b = 3.107, c = 6.393 Å), and is 7.0 Å thick, with its lowest 50% of atoms held and Si outermost. In rev-vdW-DF2 it had the lowest surface energy of 38 endings of 9 low-index faces that aren't polar, each in its smallest cell, at chemical potentials midway between those of the film's equilibria with its two neighbouring solids.", "dft": "Plane-wave PAW DFT in our DFT code. Each adsorbed fragment and each step was calculated alone on a slab about 11 to 14 Å wide. Learned potentials proposed poses and paths, and rev-vdW-DF2 gave the structures and the adsorbates' harmonic vibrations. r²SCAN+rVV10, optB88-vdW and RPBE are single points on those. optB88-vdW is close kin to rev-vdW-DF2, so their agreement shows little. RPBE has no dispersion, and can leave a molecule unbound on those structures, which acts as a false barrier to its landing, so its kinetics means little for bulky precursors.", "network": "The steps were listed by rule: the loss of each ligand, the scissions of small fragments, chosen transfers of H and of ligands, and the ways to volatile products. A step outside that list may be faster. A metal complex or silane that any of our cycles doses is taken only in the pose in which it lands, even where a step makes it on the face. Some have a form that is lower by 0.2 to about 2 eV, so such a step can be far too slow. A larger ligand breaks down only by the one or two routes that a rough search with the learned potential PET-MAD found easiest, and takes H in one order. That choice matters: for one Ru precursor, adding other cycles' carbon fragments cut the growth 7 to 600 times, and the precursor's own deposition thousands of times.", "rates": "Harmonic transition-state theory, on the adsorbates' own modes less a saddle's lowest, with those under 50 cm⁻¹ raised to that, and ideal gases with their full entropy. There's no tunnelling, and equivalent paths count once. Diffusion and a molecule's landing in its adsorbed state are assumed to have no barrier. An atom joins or leaves a solid, with no barrier, as a bare adatom. On a flat face a lone one usually lies well above the solid, so the last ligand may leave more easily at a real step or island. A metal atom can also do so with one of the face's O, as at a kink, and in a further run with one halogen. Either can give etching, which may or may not be real. Where DFT's layers of a compound film's own elements, or of Al or Zn, gather into islands, atoms also pass straight between those and the solids, which can speed etching as well as growth, though a step's values are a lone adatom's. Other atoms first have to leave theirs.", "simulation": "Our own mean-field rate equations, with 15 sites a nm² and nothing fitted to measurements, ran from the clean face for up to 100 cycles. Residues can go on building up for thousands, so even a growth that isn't marked as still changing may later fall, or stop. By-products never return, one with a metal, Si or B but no C or H leaves no faster than its vapour pressure in that functional allows (where it isn't also a reactant, and the calculated solids and 100 Pa of O2 can make it up; RPBE's is often many powers of ten above the others', and can give false etching), and the face keeps its structure. In a cycle, residues stay on top and block the face, and a solid that their chemical potentials favour is only noted. The precursor was also run by itself, on the steps that all its cycles on this face share, and once more with its metal's carbides, nitrides, oxides and phosphides free to grow and one atomic layer of the film within reach. Any carbon of its own can also become graphite, with no barrier, in a third such run, and in no other. In those three its own O, and its N except on a nitride, are crowded as its other fragments are. No other solid has a surface of its own, so the model can miss the growth of an oxide that ends a real window. The cycles ended sooner only where they repeated exactly, or were very slow to integrate. Any others are marked as still changing if their deposit varied by over 5% plus 0.005 atoms a nm² in the last 30, unless they swing. A swing's mean can depend on the time steps. The metal and each calculated compound of the film's two elements can grow, with no barrier to nucleation or to mixing, though a bare metal atom reaches a compound only through its pure solid, and one atomic layer of the earlier film can react in each cycle, or in the whole of a reactant's run by itself. Many windows rest on that depth. Si or B that nothing takes up stays adsorbed, so its dose limits itself by assumption. Bare foreign adatoms that are under 1e-20 a site name no solid, unless the face also holds islands of them, or bare carbon chains.", "crowding": "A fragment's binding weakens as in DFT's layers of it, or of one with the same two or more atoms other than H, and steeply beyond the densest, which a small cell can make too sharp for a large ligand. Any other, and NH3, is raised by the layer's spreading pressure times its van der Waals footprint, and if it's volatile by at most its binding. Any attraction in DFT's layers is left out, unless single atoms gather into islands. A gas with a calculated vapour pressure counts as volatile above 1e-4 Pa, a sharp switch that can itself start or stop the growth. Only this cycle's own layers lend their curves, so another cycle on this face may crowd the same fragment differently. A molecule that may lie on top of the layer takes almost no room, so one that evaporates slowly can pile up past a layer. A metal complex's saddle is raised as its reactants are, and any other by the mean of its two sides. There are no hydrogen bonds between unlike species, so NH3 and H2O are hindered too much. In 5678 of our rev-vdW-DF2 calculations of a fragment or a saddle in a layer of another, made after this rule was chosen, the mean rise was 0.52 eV, and 0.80 eV by this rule, whose mean error was 0.50 eV (77% of the rises' mean size). 40% of those layers were of O, CO, Cl or F, and 75% on pure metals. A full layer can jam, since a step's products need their whole size in it, which can give a false lack of growth. Growth can be very sensitive to those sizes: making one residue 7% smaller cut one cycle's a hundredfold, and giving fragments that differ only in H their own sizes, in place of one, moved some onsets by over 200 K, in several functionals alike. The model also assumes that H crowds only H, that bare metal atoms crowd only each other, that a co-reactant's own O, N, halogen, Si, B, Al or Zn species crowd only each other (but for O beside a halide or oxide precursor), and that all the rest crowd each other. In DFT's layers those groups do crowd each other. The assumption stands in for a real layer's defects and for reactions on top of it, so the groups' amounts can add up to more than a real face holds. One further run has a single group. Where a layer was calculated in two cells, and its lone fragment binds more strongly in the wider one than in the narrower, that gain is left out, as is any smaller repulsion."}, "checks_against_measurements": ["This model missed our pass mark against published processes (70% of each outcome right, and temperatures within 50 K, better than guessing their median and 75% in order). So did an earlier version, whose cases guided its changes. It ran at its own doses, on flat faces, and is fitted to no case, but wasn't built blind to any. Growth counted, self-limited or not, at any temperature that the paper tried, unless one foreign solid stayed favoured. The figures are rev-vdW-DF2's. Its new cases are too few for a pass. Of 6 processes that grew the metal, it grew it in 3, but all of those are just old cases with one more dose. In 6 that grew an oxide or a nitride, it grew no metal, but nothing else either. For 7 precursors, its temperatures of decomposition were a mean 219 K from the published ones (42% of the absolute temperature; +162 K with its sign), or 120 K (23%; +40 K) if their carbon can become graphite, against 85 K for guessing their median. Many of the published ones are only upper bounds, and one is disputed. On the old cases, which are no test of the changes, it grew the metal in 19 of the 24 that did (RPBE in 4, and rev-vdW-DF2 in 2 if every adsorbate crowds every other), and wrongly in 3 of the 11 that didn't. It was off by 78 K (16%; +58 K) in 18 lowest reported temperatures of growth, against 47 K for guessing, and by 267 K (50%; +255 K) in 8 of decomposition, or 126 K (24%; +37 K) with graphite, against 86 K. Temperatures outside 50 to 650 °C count as those ends, and without graphite 9 of the 15 precursors didn't decompose below 650 °C. Most of the processes that grew the metal burn the ligands of Ru, Rh or Ir, and none confirms the model's growth from a chloride, or of a silicide or an aluminide.", "Against the tabulated enthalpies of 26 whole reactions of 12 precursors (halides, carbonyls and RuO₄), for each molecule of precursor, the mean absolute error was 1.57 eV (47% of the mean size) in rev-vdW-DF2, 1.59 (47%) in r²SCAN+rVV10, 1.94 (57%) in optB88-vdW and 1.76 (52%) in RPBE. Every one was too far uphill in every method, so the methods' spread doesn't show this error. VASP repeated three of them in all but RPBE, and was a further 0.05 to 0.36 eV uphill (2% to 13% of the error). In rev-vdW-DF2, 93 differences between them of over 0.3 eV (5.1 on average) were 15% off, and 95% had the right sign. So rev-vdW-DF2 missed our pass mark (0.5 eV and 15%). For 3 that burn two precursors' ligands, the mean absolute error was 5.53 eV (8.9% of the mean size) in rev-vdW-DF2, 4.46 (7.1%) in r²SCAN+rVV10, 5.67 (9.1%) in optB88-vdW and 4.88 (7.8%) in RPBE. So rev-vdW-DF2 missed our pass mark (the same).", "Against 15 barriers of small molecules on Ru, Rh, Ir and NiAl, derived from measurements (three are those of functionals that match molecular beams, one of them RPBE), the mean absolute error was 0.41 eV (46% of the mean size) in rev-vdW-DF2, 0.50 (55%) in r²SCAN+rVV10, 0.35 (39%) in optB88-vdW and 0.16 (18%) in RPBE. On average rev-vdW-DF2 put the 7 from the gas 0.56 eV (77%) too low, the 5 splittings on the surface 0.29 eV (31%) too low and the 3 recombinations 0.28 eV (22%) too high. In rev-vdW-DF2, 29 differences between them of over 0.2 eV (0.87 on average) were 58% off, and 86% had the right sign. So rev-vdW-DF2 missed our pass mark (0.2 eV and 25%, with differences under 50% off and 85% right in sign). RPBE met it. Trends between faces are barely tested. No measured case had a halogen, a precursor or a large ligand, or was on Mo or a silicide.", "Against 9 binding energies of H, O and small molecules on Ru, Rh and Ir, derived from measurements, the mean absolute error was 0.33 eV (29% of the mean size) in rev-vdW-DF2, 0.49 (43%) in r²SCAN+rVV10, 0.33 (29%) in optB88-vdW and 0.29 (25%) in RPBE. In rev-vdW-DF2, all of them were too strong. RPBE's error is mostly that of NH₃ and two alkanes, which it binds too weakly or not at all. In rev-vdW-DF2, 7 differences between them of over 0.2 eV (0.61 on average) were 25% off, and 100% had the right sign. So rev-vdW-DF2 missed our pass mark (0.2 eV and 25%, with differences under 50% off and 85% right in sign). Trends between faces are barely tested. No measured case had a halogen, a precursor or a large ligand, or was on Mo or a compound."], "this_network": {"fragments": 82, "steps": {"with a saddle": 110, "with no saddle on their lowest proposed path": 6, "with an estimated top": 3, "dropped, since a fragment of theirs falls apart by itself": 2}, "layers": 16}, "how_steps_are_given": "Each functional's list is the reaction energy and the barrier (electronic, in eV), and log10 of the rate constant per second at 200, 300 and 400 °C. All are for the bare face, and count from reactants that lie apart, so crowding changes them. A rate is the constant times each reactant's coverage, and a landing's is for one site at its dose's pressure. The bonds and the prefactor are rev-vdW-DF2's, and the prefactor goes with the electronic barrier at 300 °C. The lists of fastest steps rank only scissions, chosen transfers and desorption, and not additions or most other reverse steps, which may be faster.", "cycle": {"simulation": "rev-vdW-DF2's at 350 °C", "outcome": "self-limited growth, with solid SiO2 favoured", "its last cycle's balance for each Rh atom, to two figures, without traces but with side reactions, which an endless supply of gas can make huge": "Rh(acac)3(g) + 3.5 SiH2I2(g) → 0.33 Rh3Si4(s) + 1.2 SiI4(g) + 2.9 CH3CCH(g) + 2 CH2CO(g) + 0.91 SiI2(g) + 0.5 CO2(g) + 0.14 C2H2(g) + 1.4 CO(g) + 4.3 H2(g) + 1.5 H2O(g) + 0.15 HI(g)", "doubt": "For its gases to leave at 350 °C, the model's crowding has to weaken their binding: SiI4's by at least 1.1 eV. On a real face they may stay, or react in another way.", "route": "One closed route along that cycle's net flows, for one unit of Rh3Si4. Others run beside it, so its net reaction needn't be the balance.", "net": {"reaction": "3 Rh(acac)3(g) + 8 SiH2I2(g) → Rh3Si4(s) + 4 SiI4(g) + 9 CH3CCH(g) + 9 CH2CO(g) + 7/2 H2(g) + 9 H2O(g)", "electronic energy, and free energy at 200, 300 and 400 °C with each gas at 1 bar, in eV": {"rev-vdW-DF2": [22.49, 2.82, -0.94, -4.66], "r²SCAN+rVV10": [24.79, 5.12, 1.36, -2.36], "optB88-vdW": [23.5, 3.82, 0.07, -3.65], "RPBE": [17.0, -2.67, -6.43, -10.15]}, "agreement": "The functionals disagree on the sign at 300 °C, where they differ by up to 7.79 eV, or 354% of its mean size.", "by_other_methods": {"about": "Enthalpy at 298 K, partly from measurement. The gases and the solid's free atoms are in each method, in Gaussians, with rev-vdW-DF2's vibrations. The atoms condense by their elements' measured enthalpies of sublimation (CRC Handbook, 2000), and a compound forms from its elements in rev-vdW-DF2. It has no spin–orbit coupling, whose lowering of a heavy atom would put deposition further downhill. No rate or simulation uses it. Against the tabulated enthalpies of 12 reductions of gaseous halides and oxides by H₂, the mean absolute error was 0.46 eV (20% of the mean size) in ωB97M-V, 0.55 (23%) in ωB97M(2) and 0.35 (15%) in CCSD(T). So ωB97M-V missed our pass mark (0.5 eV and 15%). On the 26 reactions by which the slabs' methods were checked, the mean absolute error was 0.72 eV (21% of the mean size) in ωB97M-V, 0.85 (25%) in ωB97M(2) and 0.32 (9.4%) in CCSD(T). On the 3 that burn ligands, the mean absolute error was 1.68 eV (2.7% of the mean size) in ωB97M-V, 1.68 (2.7%) in ωB97M(2) and 0.32 (2.1%) in CCSD(T) (on the 1 that gave a value). No scored case had Rh or Ir.", "enthalpy_at_25_°C_eV": {"ωB97M-V": 18.03, "ωB97M(2)": 19.19}}}, "doses": [{"dose": "Rh(acac)3", "sum": "3 Rh(acac)3(g) + 2 OH* + 3 Si* → 3 RhSi(s) + 9 CH3CCH(g) + 9 CH2CO(g) + 7/2 H2(g) + 2 H2O(g) + 9 O*", "steps": [{"step": "Rh(acac)3(g) → Rh(acac)3*", "times": "3", "rev-vdW-DF2": [-1.7, 0.0, 3.6, 3.6, 3.5], "r²SCAN+rVV10": [-2.1, 0.0, 3.6, 3.6, 3.5], "optB88-vdW": [-1.85, 0.0, 3.6, 3.6, 3.5], "RPBE": [0.98, 0.98, -15.2, -13.3, -12.0]}, {"step": "Rh(acac)3* → Rh(acac)2* + acac*", "times": "3", "note": "Its top isn't a converged saddle, but is held where a learned potential's was.", "rev-vdW-DF2": [-3.26, 0.61, 7.5, 8.7, 9.5], "r²SCAN+rVV10": [-3.37, 0.57, 7.9, 9.0, 9.8], "optB88-vdW": [-3.25, 0.42, 9.6, 10.4, 10.9], "RPBE": [-2.66, 0.23, 11.6, 12.0, 12.3], "log10_prefactor": 14.1}, {"step": "Rh(acac)2* → Rh(acac)* + acac*", "times": "3", "rev-vdW-DF2": [-0.9, 0.46, 7.6, 8.4, 9.0], "r²SCAN+rVV10": [-0.89, 0.58, 6.3, 7.4, 8.2], "optB88-vdW": [-0.7, 0.43, 7.9, 8.7, 9.3], "RPBE": [-0.27, 0.34, 8.9, 9.5, 10.0], "bonds_at_the_saddle": "Rh–O 3.06 Å", "log10_prefactor": 12.5}, {"step": "Rh(acac)* → Rh* + acac*", "times": "3", "rev-vdW-DF2": [0.78, 1.26, 1.1, 3.3, 4.8], "r²SCAN+rVV10": [0.84, 1.35, 0.0, 2.4, 4.1], "optB88-vdW": [0.85, 1.23, 1.4, 3.5, 5.0], "RPBE": [0.99, 0.99, 1.6, 3.5, 4.9], "bonds_at_the_saddle": "Rh–C 4.51 Å", "log10_prefactor": 14.3}, {"step": "acac* → CH3C(O)CHC(CH2)O* + H*", "times": "9", "rev-vdW-DF2": [-0.22, 0.57, 9.1, 10.0, 10.5], "r²SCAN+rVV10": [-0.25, 0.61, 8.7, 9.6, 10.2], "optB88-vdW": [-0.34, 0.51, 9.7, 10.4, 10.9], "RPBE": [-0.31, 0.51, 9.7, 10.4, 10.9], "bonds_at_the_saddle": "C–H 1.71 Å", "log10_prefactor": 14.9}, {"step": "CH3C(O)CHC(CH2)O* → CH3C(CH)O* + CH2CO*", "times": "9", "rev-vdW-DF2": [0.45, 1.24, -0.1, 2.2, 3.7], "r²SCAN+rVV10": [0.34, 1.3, -0.7, 1.6, 3.3], "optB88-vdW": [0.6, 1.35, -1.3, 1.2, 2.9], "RPBE": [0.26, 1.23, 0.1, 2.3, 3.8], "bonds_at_the_saddle": "C–C 2.13 Å", "log10_prefactor": 13.1}, {"step": "CH3C(CH)O* → CH3C(C)O* + H*", "times": "9", "rev-vdW-DF2": [0.83, 1.4, -0.4, 2.0, 3.7], "r²SCAN+rVV10": [0.82, 1.44, -0.8, 1.7, 3.4], "optB88-vdW": [0.81, 1.46, -1.0, 1.5, 3.3], "RPBE": [0.82, 1.51, -1.5, 1.1, 2.9], "bonds_at_the_saddle": "C–H 1.64 Å", "log10_prefactor": 14.3}, {"step": "CH3C(C)O* → CH3CC* + O*", "times": "9", "rev-vdW-DF2": [0.67, 1.56, -2.3, 0.6, 2.6], "r²SCAN+rVV10": [0.71, 1.67, -3.4, -0.4, 1.8], "optB88-vdW": [0.61, 1.42, -0.8, 1.8, 3.6], "RPBE": [0.74, 1.46, -1.2, 1.5, 3.3], "bonds_at_the_saddle": "C–O 2.23 Å", "log10_prefactor": 14.3}, {"step": "CH3CC* + H* → CH3CCH*", "times": "9", "rev-vdW-DF2": [-0.6, 0.58, 7.1, 8.2, 8.9], "r²SCAN+rVV10": [-0.57, 0.63, 6.7, 7.8, 8.6], "optB88-vdW": [-0.63, 0.66, 6.3, 7.5, 8.3], "RPBE": [-0.59, 0.69, 6.0, 7.2, 8.1], "bonds_at_the_saddle": "C–H 1.60 Å", "log10_prefactor": 13.3}, {"step": "CH3CCH* → CH3CCH(g)", "times": "9", "rev-vdW-DF2": [2.09, 2.09, -3.6, 0.1, 2.7], "r²SCAN+rVV10": [2.29, 2.29, -5.8, -1.7, 1.2], "optB88-vdW": [2.06, 2.06, -3.3, 0.4, 2.9], "RPBE": [1.3, 1.3, 4.8, 7.1, 8.6], "log10_prefactor": 18.5}, {"step": "CH2CO* → CH2CO(g)", "times": "9", "rev-vdW-DF2": [1.69, 1.69, 1.0, 4.0, 6.1], "r²SCAN+rVV10": [1.94, 1.94, -1.6, 1.8, 4.2], "optB88-vdW": [1.63, 1.63, 1.7, 4.6, 6.6], "RPBE": [0.87, 0.87, 9.8, 11.2, 12.3], "log10_prefactor": 18.9}, {"step": "OH* + H* → H2O*", "times": "2", "rev-vdW-DF2": [0.85, 1.15, 1.0, 3.0, 4.5], "r²SCAN+rVV10": [0.95, 1.26, -0.2, 2.0, 3.6], "optB88-vdW": [0.98, 1.3, -0.6, 1.7, 3.3], "RPBE": [0.91, 1.28, -0.4, 1.9, 3.5], "bonds_at_the_saddle": "O–H 1.26 Å", "log10_prefactor": 13.1}, {"step": "H2O* → H2O(g)", "times": "2", "rev-vdW-DF2": [0.65, 0.65, 9.1, 10.1, 10.8], "r²SCAN+rVV10": [0.77, 0.77, 7.9, 9.1, 10.0], "optB88-vdW": [0.63, 0.63, 9.3, 10.3, 11.0], "RPBE": [0.27, 0.27, 13.0, 13.1, 13.1], "log10_prefactor": 15.9}, {"step": "2 H* → H2*", "times": "7/2", "note": "Its top is the highest of several saddles.", "rev-vdW-DF2": [0.52, 0.73, 6.4, 7.7, 8.5], "r²SCAN+rVV10": [0.69, 0.84, 5.3, 6.7, 7.7], "optB88-vdW": [0.55, 0.88, 4.9, 6.4, 7.5], "RPBE": [0.46, 0.84, 5.3, 6.7, 7.7], "bonds_at_the_saddle": "H–H 1.30 Å", "log10_prefactor": 14.1}, {"step": "H2* → H2(g)", "times": "7/2", "rev-vdW-DF2": [0.05, 0.05, 11.7, 11.7, 11.6], "r²SCAN+rVV10": [0.05, 0.05, 11.7, 11.7, 11.6], "optB88-vdW": [0.07, 0.07, 11.6, 11.5, 11.5], "RPBE": [-0.01, 0.0, 12.4, 12.3, 12.1], "log10_prefactor": 12.2}, {"step": "Rh* → Rh(s)", "times": "3", "reaction_energy_eV": {"rev-vdW-DF2": -0.7, "r²SCAN+rVV10": -0.77, "optB88-vdW": -0.65, "RPBE": -0.54}}, {"step": "3/4 Rh(s) + Si* → 1/4 Rh3Si4(s)", "times": "4", "reaction_energy_eV": {"rev-vdW-DF2": -0.84, "r²SCAN+rVV10": -1.01, "optB88-vdW": -0.78, "RPBE": -0.84}}, {"step": "Rh3Si4(s) → 3 RhSi(s) + Si*", "reaction_energy_eV": {"rev-vdW-DF2": -0.31, "r²SCAN+rVV10": -0.2, "optB88-vdW": -0.33, "RPBE": -0.3}}]}, {"dose": "SiH2I2", "sum": "3 RhSi(s) + 8 SiH2I2(g) + 9 O* → Rh3Si4(s) + 4 SiI4(g) + 7 H2O(g) + 2 OH* + 3 Si*", "steps": [{"step": "SiH2I2(g) → SiH2I2*", "times": "8", "rev-vdW-DF2": [-0.77, 0.0, 4.7, 4.6, 4.6], "r²SCAN+rVV10": [-0.83, 0.0, 4.7, 4.6, 4.6], "optB88-vdW": [-0.83, 0.0, 4.7, 4.6, 4.6], "RPBE": [0.29, 0.29, -2.6, -1.9, -1.4]}, {"step": "SiH2I2* → SiHI2* + H*", "times": "8", "rev-vdW-DF2": [-1.41, 0.04, 12.0, 12.1, 12.1], "r²SCAN+rVV10": [-1.56, 0.05, 11.9, 12.0, 12.1], "optB88-vdW": [-1.31, 0.07, 11.7, 11.9, 11.9], "RPBE": [-1.32, 0.0, 13.0, 12.9, 12.9], "bonds_at_the_saddle": "Si–H 1.56 Å", "log10_prefactor": 12.5}, {"step": "SiHI2* → SiI2* + H*", "times": "4", "rev-vdW-DF2": [-0.2, 0.34, 10.2, 10.8, 11.2], "r²SCAN+rVV10": [-0.15, 0.4, 9.5, 10.2, 10.7], "optB88-vdW": [-0.23, 0.36, 9.9, 10.5, 11.0], "RPBE": [-0.15, 0.34, 10.2, 10.7, 11.2], "bonds_at_the_saddle": "Si–H 2.43 Å", "log10_prefactor": 13.7}, {"step": "SiHI2* → SiHI* + I*", "times": "4", "rev-vdW-DF2": [-0.31, 0.02, 12.4, 12.5, 12.5], "r²SCAN+rVV10": [-0.26, 0.03, 12.3, 12.4, 12.4], "optB88-vdW": [-0.3, 0.01, 12.5, 12.6, 12.6], "RPBE": [-0.16, 0.07, 11.9, 12.1, 12.2], "bonds_at_the_saddle": "Si–I 2.71 Å", "log10_prefactor": 12.7}, {"step": "SiHI* → SiI* + H*", "times": "4", "rev-vdW-DF2": [0.15, 0.3, 10.1, 10.5, 10.9], "r²SCAN+rVV10": [0.16, 0.41, 8.9, 9.5, 10.0], "optB88-vdW": [0.11, 0.3, 10.0, 10.5, 10.8], "RPBE": [-0.13, 0.41, 8.9, 9.5, 10.0], "bonds_at_the_saddle": "Si–H 1.97 Å", "log10_prefactor": 13.1}, {"step": "SiI* → Si* + I*", "times": "4", "rev-vdW-DF2": [-0.35, 0.13, 10.8, 11.1, 11.2], "r²SCAN+rVV10": [-0.31, 0.17, 10.4, 10.7, 11.0], "optB88-vdW": [-0.34, 0.15, 10.7, 10.9, 11.1], "RPBE": [-0.01, 0.21, 10.0, 10.4, 10.7], "bonds_at_the_saddle": "Si–I 2.67 Å", "log10_prefactor": 12.2}, {"step": "SiI2* + 2 I* → SiI4(g)", "times": "4", "note": "No minimum was found for SiI4*, whose pieces stand for it.", "rev-vdW-DF2": [3.36, 3.36, -18.4, -12.3, -8.1], "r²SCAN+rVV10": [3.45, 3.45, -19.3, -13.1, -8.8], "optB88-vdW": [3.3, 3.3, -17.7, -11.8, -7.7], "RPBE": [1.4, 1.4, 2.5, 4.9, 6.6], "log10_prefactor": 17.2}, {"step": "3 RhSi(s) + Si* → Rh3Si4(s)", "reaction_energy_eV": {"rev-vdW-DF2": 0.31, "r²SCAN+rVV10": 0.2, "optB88-vdW": 0.33, "RPBE": 0.3}}, {"step": "H* + O* → OH*", "times": "9", "rev-vdW-DF2": [-1.08, 0.44, 9.0, 9.7, 10.2], "r²SCAN+rVV10": [-1.16, 0.5, 8.4, 9.2, 9.8], "optB88-vdW": [-1.0, 0.54, 7.9, 8.8, 9.5], "RPBE": [-1.16, 0.42, 9.2, 9.9, 10.4], "bonds_at_the_saddle": "O–H 1.62 Å", "log10_prefactor": 13.6}, {"step": "OH* + H* → H2O*", "times": "7", "values": "as above"}, {"step": "H2O* → H2O(g)", "times": "7", "values": "as above"}]}]}, "competing_reactions": {"fastest_steps_of_each_reactant_and_ligand": {"Rh(acac)3*": [{"step": "Rh(acac)3* → Rh(acac)2* + acac*", "values": "as above"}, {"step": "Rh(acac)3* → Rh(acac)3(g)", "rev-vdW-DF2": [1.7, 1.7, 3.3, 6.4, 8.6], "r²SCAN+rVV10": [2.1, 2.1, -1.0, 2.8, 5.5], "optB88-vdW": [1.85, 1.85, 1.7, 5.1, 7.5], "RPBE": [-0.98, 0.0, 13.0, 13.1, 13.1], "log10_prefactor": 21.4}, {"step": "Rh(acac)3* → Rh(CH3C(O)CHC(CH2)O)(acac)2* + H*", "rev-vdW-DF2": [-2.0, 0.82, 5.1, 6.4, 7.3], "r²SCAN+rVV10": [-2.13, 0.82, 5.1, 6.4, 7.3], "optB88-vdW": [-2.23, 0.86, 4.7, 6.1, 7.0], "RPBE": [-1.53, 1.0, 3.2, 4.8, 5.9], "bonds_at_the_saddle": "C–H 1.78 Å", "log10_prefactor": 13.6}], "SiH2I2*": [{"step": "SiH2I2* → SiHI2* + H*", "values": "as above"}, {"step": "SiH2I2* → SiH2I2(g)", "rev-vdW-DF2": [0.77, 0.77, 9.0, 10.3, 11.2], "r²SCAN+rVV10": [0.83, 0.83, 8.4, 9.8, 10.8], "optB88-vdW": [0.83, 0.83, 8.4, 9.8, 10.8], "RPBE": [-0.29, 0.0, 13.0, 13.1, 13.1], "log10_prefactor": 17.1}, {"step": "SiH2I2* → SiH2I* + I*", "rev-vdW-DF2": [-1.65, 0.47, 7.8, 8.7, 9.3], "r²SCAN+rVV10": [-1.75, 0.56, 6.8, 7.9, 8.6], "optB88-vdW": [-1.5, 0.48, 7.6, 8.6, 9.2], "RPBE": [-1.39, 0.63, 6.1, 7.3, 8.1], "bonds_at_the_saddle": "Si–I 2.59 Å", "log10_prefactor": 12.8}], "acac*": [{"step": "acac* → CH3C(O)CHC(CH2)O* + H*", "values": "as above"}]}, "the_precursor_alone": {"about": "One dose and purge of the precursor on the clean face at 400 °C, in rev-vdW-DF2's simulation.", "gases_given_off_less_taken_up_per_nm2": {"CH3CCH(g)": 10, "CH2CO(g)": 6.8, "H2(g)": 5.5, "CO(g)": 4.8, "Rh(acac)3(g)": -3.5, "H2O(g)": 1.9, "CO2(g)": 0.94}, "left_on_each_nm2": {"O*": 4.0, "OH*": 1.5, "CH3C(C)O*": 0.23, "CH3C(CH)O*": 0.067}, "one_of_its_routes": "3/2 RhSi(s) + Rh(acac)3(g) → 1/2 Rh5Si3(s) + 3 CH3CCH(g) + 3 CH2CO(g) + 3/2 H2(g) + 3 O*", "steps": [{"step": "Rh(acac)3(g) → Rh(acac)3*", "values": "as above"}, {"step": "Rh(acac)3* → Rh(acac)2* + acac*", "values": "as above"}, {"step": "Rh(acac)2* → Rh(acac)* + acac*", "values": "as above"}, {"step": "Rh(acac)* → Rh* + acac*", "values": "as above"}, {"step": "acac* → CH3C(O)CHC(CH2)O* + H*", "times": "3", "values": "as above"}, {"step": "CH3C(O)CHC(CH2)O* → CH3C(CH)O* + CH2CO*", "times": "3", "values": "as above"}, {"step": "CH3C(CH)O* → CH3C(C)O* + H*", "times": "3", "values": "as above"}, {"step": "CH3C(C)O* → CH3CC* + O*", "times": "3", "values": "as above"}, {"step": "CH3CC* + H* → CH3CCH*", "times": "3", "values": "as above"}, {"step": "CH3CCH* → CH3CCH(g)", "times": "3", "values": "as above"}, {"step": "CH2CO* → CH2CO(g)", "times": "3", "values": "as above"}, {"step": "2 H* → H2*", "times": "3/2", "values": "as above"}, {"step": "H2* → H2(g)", "times": "3/2", "values": "as above"}, {"step": "Rh* → Rh(s)", "values": "as above"}, {"step": "5/2 RhSi(s) → 1/2 Rh5Si3(s) + Si*", "times": "3/5", "reaction_energy_eV": {"rev-vdW-DF2": 0.69, "r²SCAN+rVV10": 0.85, "optB88-vdW": 0.67, "RPBE": 0.67}}, {"step": "3/4 Rh(s) + Si* → 1/4 Rh3Si4(s)", "times": "4/3", "values": "as above"}, {"step": "5/11 Rh3Si4(s) → 3/11 Rh5Si3(s) + Si*", "times": "11/15", "reaction_energy_eV": {"rev-vdW-DF2": 0.23, "r²SCAN+rVV10": 0.37, "optB88-vdW": 0.22, "RPBE": 0.23}}]}, "by_thermodynamics": {"about": "Each reactant's most favourable overall reaction by itself or with the film, whatever its rate, among the calculated solids and this network's gases, by rev-vdW-DF2's free energy at 300 °C.", "Rh(acac)3": {"reaction": "9 RhSi(s) + Rh(acac)3(g) → 2 Rh5Si3(s) + 3 SiO2(s) + 39/4 C(s) + 21/4 CH4(g)", "electronic energy, and free energy at 200, 300 and 400 °C with each gas at 1 bar, in eV": {"rev-vdW-DF2": [-16.01, -18.42, -18.85, -19.25], "r²SCAN+rVV10": [-17.09, -19.49, -19.93, -20.33], "optB88-vdW": [-16.74, -19.14, -19.58, -19.98], "RPBE": [-13.93, -16.34, -16.77, -17.17]}, "agreement": "The functionals agree on the sign at 300 °C, where they differ by up to 3.16 eV, or 17% of its mean size."}, "SiH2I2": {"reaction": "3/2 RhSi(s) + SiH2I2(g) → 1/2 Rh3Si4(s) + 1/2 SiI4(g) + H2(g)", "electronic energy, and free energy at 200, 300 and 400 °C with each gas at 1 bar, in eV": {"rev-vdW-DF2": [-0.13, -0.3, -0.33, -0.36], "r²SCAN+rVV10": [-0.1, -0.28, -0.31, -0.34], "optB88-vdW": [-0.08, -0.25, -0.28, -0.31], "RPBE": [0.03, -0.14, -0.17, -0.2]}, "agreement": "The functionals agree on the sign at 300 °C, where they differ by up to 0.16 eV, or 59% of its mean size."}}, "decomposition_in_the_gas": {"method": "Single points in Gaussian bases in our DFT code, on PBE0-D3(BJ) structures, for the single steps that a search with the learned potential OrbMol-v2 found likeliest. Saddles have transition-state theory's rates, and bonds that break without one a ceiling, from rejoining at every collision. The rates are for 10 Pa of the vapour in 100 Pa of N2, and are forward ones alone, so less is lost where the products rejoin. Surfaces, chains and routes of several steps aren't counted, and can be far faster. Against 5 measured rates of silanes' and aluminium alkyls' eliminations at high pressure, the rates were off by a mean factor of 18.1 in ωB97M-V, 19.8 in PBE0-D3(BJ) and 86.0 in r²SCAN-D4. As free-energy barriers, in ωB97M-V, 8 differences between them of over 0.2 eV (0.68 on average) were 29% off, and 100% had the right sign. So ωB97M-V missed our pass mark (tenfold, with differences under 50% off and 85% right in sign). No transition metal's rate was checked, nor the slowing at low pressure. These rates aren't in the simulation.", "Rh(acac)3": {"fastest_at_400_°C": "Rh(acac)3 → Rh(acac)2 + acac", "log10 of a ceiling on the calculated channels' forward rate per second at 200, 300 and 400 °C": {"ωB97M-V": [-8.3, -3.0, 0.8], "PBE0-D3(BJ)": [-8.3, -2.9, 0.8], "r²SCAN-D4": [-11.1, -5.8, -1.7], "ωB97M(2)": [-11.8, -5.9, -1.7]}}, "SiH2I2": {"fastest_at_400_°C": "SiH2I2 → SiHI + HI", "log10 of the calculated channels' forward rate per second at 200, 300 and 400 °C": {"ωB97M-V": [-13.2, -8.7, -5.7], "PBE0-D3(BJ)": [-14.2, -9.5, -6.2], "r²SCAN-D4": [-14.1, -9.3, -6.1], "ωB97M(2)": [-13.8, -9.3, -6.1], "CCSD(T)": [-13.5, -9.0, -5.8]}}}}, "simulated_growth": {"about": "Simulated every 25 °C. Growth is the metal's atoms a nm² in the last cycle, and counts from 0.15. It's unlimited, as in chemical vapour deposition, if it's over 30 or if a dose of the precursor by itself still deposits over a quarter as much after 200 to 1,900 s of it, on the shared steps, which lack any traps or routes that this cycle's add. That deposit may then still be changing, by tenfold or more. What one reactant deposits otherwise is named at about that share, and etching is a net loss of the metal. Such rates assume an endless supply of gas. Self-limited growth needn't be saturated, since the cycle may clear the residues that stop a reactant by itself. A window is where growth is self-limited, the metal's share of the deposit is within 9 at.% of the film's, the precursor doesn't go on depositing with its residues, and no foreign solid is named. One is named only if it's favoured at the end of every dose (in unlimited growth, of the precursor's), among the elements and the incomplete set of compounds, nearly all binary, that were calculated. The face also has to hold over one atom a nm² of each of its foreign elements, even if only in whole ligands, so a solid may be favoured within a window too. Of several, the one that gains most for each of its atoms is named, though another may be more stable. Here the precursor by itself gets up to 2,900 s, which end in up to 600 doses of 2 s. Wherever growth passed those tests as self-limited, up to five cycles were also run with the precursor's dose 100 times as long, and likewise with that of any co-reactant with Al or Zn. The precursor's part of a deposit is its metal, and that co-reactant's is all the rest. Unless that part was then under 4.5 atoms a nm², or under 7.5 times the usual growth, whole runs followed with the dose 10 and 100 times as long, and one that swings gives its mean. A rise from one length to the next is steep if each usual dose's length adds over 0.15 atoms a nm², and over a quarter of the usual growth. Growth doesn't count as self-limited where that part passes 45 atoms a nm² (80 for the precursor on a metal, with a co-reactant of Si or B, or with one of Al or Zn where the precursor alone deposits under 0.15) with or after a steep rise, even if it then levels off. Where the hundredfold dose gave under 45, but over 13.5 and over 22.5 times the usual growth, a dose 1,000 times as long was run too, which counts only if its own rise is steep. All those runs start from the clean face, which a longer dose can poison sooner, so a rise can be missed. The amounts are given up to 400 °C, and not for the further runs. All four functionals put every checked deposition from a halide, a carbonyl or RuO4 too far uphill, by about half of its enthalpy's mean size, so a lack of growth, or etching, may be false even where they agree.", "doubt": "At 475 to 500 °C in rev-vdW-DF2 the deposit's ratio of Si to Rh is over an eighth off 1, so some or all of it is another silicide or the metal, though it counts as RhSi. Any metal from the precursor by itself grows at this compound face's rates, though it would soon cover the face, so such growth may be false. The precursor's carbon has no sink in the model's main runs, so any that stays shuts the face, and limits the growth by assumption. A lack of deposition by the precursor alone, or a window's upper end, is therefore no sign that it's stable. In the other limit, if its carbon can also become graphite with no barrier, which may be too easy, the precursor alone first goes on depositing at 375 °C in rev-vdW-DF2. Only bare C atoms and chains become graphite, so any other fragments can jam the face, and delay that by over 100 K. Growth counts as self-limited at 475 to 500 °C in rev-vdW-DF2, though it's unlimited at a lower temperature. Only thresholds tell the two apart, so it may still rise in step with the dose.", "rev-vdW-DF2": {"°C": [100, 150, 200, 250, 300, 350, 400], "Rh in a cycle": [0, 0, 0, 0, 0.1, 1.2, 3.2], "Si in a cycle": [0, 0, 0, 0, 0.13, 1.6, 4.2], "Rh from the precursor alone, with no sink for its carbon": [0, 0, 0, 0, 0, 0, 1.6], "Rh from the precursor alone, if its residues can form solids, and its carbon graphite, with no barrier": [0, 0, 0, 0, 0, 0, 1.8], "C left in broken ligands by its first dose": [8.4, 12, 12, 13, 14, 7.7, 0.96], "at_300_°C_where_the_cycles_give_no_growth": {"left_on_each_nm2": {"Si*": 14, "CH3C(CH)O*": 2.4, "OH*": 2.1, "O*": 0.56}, "most_limiting_step": "CH2CO* → CO* + CH2*, in the dose and purge of Rh(acac)3. Its barrier on the bare face is 0.93 eV. Made ten times faster both ways, it raises the growth a few cycles later from 0.1 to 0.34, the most of 29 tried that pile up no residue. Over the last 20 of 200 more cycles the mean growth is 0.34 with that haste, and 0.1 without."}}, "r²SCAN+rVV10": {"°C": [100, 150, 200, 250, 300, 350, 400], "Rh in a cycle": [0, 0, 0, 0, 0, 0.032, 0.4], "Si in a cycle": [0, 0, 0, 0, 0, 0.043, 0.53], "Rh from the precursor alone, with no sink for its carbon": [0, 0, 0, 0, 0, 0, 0], "Rh from the precursor alone, if its residues can form solids, and its carbon graphite, with no barrier": [0, 0, 0, 0, 0, 0, 0], "earlier_cycles_that_did_grow_where_the_last_doesn't,_if_ten_or_more": {"375 °C": 12}, "C left in broken ligands by its first dose": [8.5, 9.0, 12, 14, 15, 14, 8.5], "at_375_°C_where_the_cycles_give_no_growth": {"left_on_each_nm2": {"Si*": 14, "O*": 3.8, "OH*": 1.3, "CH3C(C)O*": 0.94}, "most_limiting_step": "CH2CO* → CO* + CH2*, in the dose and purge of Rh(acac)3. Its barrier on the bare face is 1.11 eV. Made ten times faster both ways, it raises the growth a few cycles later from 0.11 to 0.74, the most of 30 tried that pile up no residue. Over the last 20 of 200 more cycles the mean growth is 0.74 with that haste, and 0.11 without."}}, "optB88-vdW": {"°C": [100, 150, 200, 250, 300, 350, 400], "Rh in a cycle": [0, 0, 0, 0.0087, 0.025, 0.27, 1.3], "Si in a cycle": [0, 0, 0, 0.012, 0.034, 0.36, 1.7], "Rh from the precursor alone, with no sink for its carbon": [0, 0, 0, 0, 0, 0, 0], "Rh from the precursor alone, if its residues can form solids, and its carbon graphite, with no barrier": [0, 0, 0, 0, 0, 0, 0], "still_changing_in_the_last_cycle": "250 °C", "C left in broken ligands by its first dose": [8.7, 13, 13, 12, 8.5, 0.94, 0], "at_325_°C_where_the_cycles_give_no_growth": {"left_on_each_nm2": {"Si*": 13, "O*": 4.5, "OH*": 2.4}, "most_limiting_step": "OH* + H* → H2O*, in the dose and purge of SiH2I2. Its barrier on the bare face is 1.30 eV. Made ten times faster both ways, it raises the growth a few cycles later from 0.089 to 0.61, the most of 26 tried that pile up no residue. Over the last 20 of 200 more cycles the mean growth is 0.62 with that haste, and 0.089 without."}}, "RPBE": {"°C": [100, 150, 200, 250, 300, 350, 400], "Rh in a cycle": [0, 0, 0, 0, 0, 0, 0], "Si in a cycle": [0, 0, 0, 0, 0, 0, 0], "Rh from the precursor alone, with no sink for its carbon": [0, 0, 0, 0, 0, 0, 0], "Rh from the precursor alone, if its residues can form solids, and its carbon graphite, with no barrier": [0, 0, 0, 0, 0, 0, 0], "still_changing_in_the_last_cycle": "500 to 525 °C", "C left in broken ligands by its first dose": [0, 0, 0, 0, 0, 0, 0], "at_400_°C_where_the_cycles_give_no_growth": {"left_on_each_nm2": {"Si*": 3.9}}}, "rev-vdW-DF2, if every adsorbate crowds every other": {"50 to 75 °C": "no growth of RhSi", "100 to 200 °C": "no growth of RhSi, with solid C favoured", "225 to 300 °C": "no growth of RhSi, with solid SiO2 favoured", "325 to 650 °C": "no growth of RhSi"}, "rev-vdW-DF2, if a metal atom can join or leave the film with one halogen, as at a kink": {"50 °C": "no growth of RhSi", "75 to 200 °C": "no growth of RhSi, with solid C favoured", "225 to 300 °C": "no growth of RhSi, with solid SiO2 favoured", "325 to 375 °C": "self-limited growth, with solid SiO2 favoured", "400 to 425 °C": "unlimited growth, with solid SiO2 favoured", "450 °C": "unlimited growth, with solid SiO2 favoured; a dose converts or removes nearly all of the main solid within reach, so the amounts may depend on that assumed depth", "475 to 500 °C": "self-limited growth; a dose converts or removes nearly all of the main solid within reach, so the amounts may depend on that assumed depth", "525 to 575 °C": "unlimited growth, with solid SiO2 favoured; a dose converts or removes nearly all of the main solid within reach, so the amounts may depend on that assumed depth", "600 to 650 °C": "unlimited growth, with solid SiO2 favoured"}}, "one_simulated_cycle": {"about": "Cycle 11 of rev-vdW-DF2's simulation at 350 °C, on each nm². Only the largest amounts are given.", "doses": [{"dose": "Rh(acac)3", "gases_given_off_less_taken_up": {"H2(g)": 2.8, "CH2CO(g)": 2.4, "CH3CCH(g)": 2.0, "CO(g)": 1.7, "Rh(acac)3(g)": -1.2, "H2O(g)": 0.8, "CO2(g)": 0.55}, "left_after_its_purge": {"Si*": 13, "OH*": 1.8, "O*": 1.7, "CH3C(CH)O*": 1.1, "CH3C(C)O*": 0.81}, "change_in_solids": {"RhSi(s)": 2.9, "Rh3Si4(s)": -0.55}}, {"dose": "SiH2I2", "gases_given_off_less_taken_up": {"SiH2I2(g)": -4.1, "H2(g)": 2.4, "SiI4(g)": 1.5, "CH3CCH(g)": 1.4, "SiI2(g)": 1.1, "H2O(g)": 1.0, "HI(g)": 0.17}, "left_after_its_purge": {"Si*": 13, "OH*": 2.6, "O*": 1.3, "CH3C(CH)O*": 0.31, "CH3C(C)O*": 0.18}, "change_in_solids": {"RhSi(s)": -2.8, "Rh3Si4(s)": 0.94}}]}, "simulated_window_up_to_400_°C": {"rev-vdW-DF2": "none", "r²SCAN+rVV10": "none", "optB88-vdW": "none", "RPBE": "none", "agreement": "No functional has one.", "rev-vdW-DF2, if every adsorbate crowds every other": "none", "rev-vdW-DF2, if a metal atom can join or leave the film with one halogen, as at a kink": "none", "self-limited growth, without the window's other conditions": {"rev-vdW-DF2": "325 to 375 °C", "r²SCAN+rVV10": "400 °C", "optB88-vdW": "350 to 400 °C", "RPBE": "none"}}}